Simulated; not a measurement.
{"formula": "Nd2(C3H2O6)3·6H2O", "space_group": "R32", "property": "one free layer's structure and bands, and the energy to peel it off the crystal", "method": {"name": "r²SCAN+rVV10, with HSE06 for the gap that is marked so", "program": "our DFT code", "known_error": "In our tests its exfoliation energies lay within the wide scatter of measurements for three crystals and 35% under the one measurement for a fourth, the gaps of 11 monolayers were on average a fifth narrower than tunnelling spectra give on a substrate (which itself narrows them), and the ionisation energies of three dichalcogenides were within 0.15 eV of the usual values on a substrate, so that with the narrow gaps their affinities came out 0.4 to 0.6 eV too large, while wide-gap BN's ionisation energy was 1.5 eV too small. Those tests were all without HSE06."}, "notes": ["Energies are for each Å² that the layer has in the crystal.", "The layers touch through hydrogen atoms and may be held by hydrogen bonds, which hold none of the crystals in our tests.", "The band edges leave out the 4f levels of Nd, which may really lie in the gap and set the ionisation energy or the affinity.", "The layer's values leave out spin–orbit coupling.", "The shortest contact between the crystal's layers is H–O.", "The layer was relaxed with about 14 Å of vacuum between its images, keeping its symmetry, and wasn't tested for distortions or unstable vibrations. Its cell is converged to about 0.3% by its stress, with any steps made between relaxations in fixed cells.", "The space group and the ground state are the bulk crystal's, as are the sizes of the errors in the later notes, though their warnings about the method hold for the layer too.", "The remaining notes are on the crystal's structure and ground state.", "Nd is calculated as trivalent, with its 4f electrons held in the core, so their moment and levels are left out. Its PAW file is pslibrary's, regenerated with an added f projector that was set by agreement with VASP.", "The gap in r²SCAN+rVV10 is usually too narrow, but the 4f levels that are left out, above all Pr's and Tb's, can really lie inside a wide gap, and make the real one narrower still."], "caution": "Some of these results are doubtful; see the notes after them.", "structure": {"free_layer": {"layer_group_in_its_standard_setting": "p321", "cell": {"a": 9.271, "b": 9.271, "gamma": 120.0}, "columns": ["element", "x", "y", "height_Å"], "atoms": [["Nd", 0.6667, 0.3333, -2.143], ["Nd", 0.3333, 0.6667, 2.143], ["H", 0.0091, 0.4169, -3.406], ["H", 0.4079, 0.9909, -3.406], ["H", 0.5831, 0.5921, -3.406], ["H", 0.3447, 0.1157, -3.283], ["H", 0.771, 0.6553, -3.283], ["H", 0.8843, 0.229, -3.283], ["H", 0.167, 0.473, -0.406], ["H", 0.306, 0.8329, -0.406], ["H", 0.527, 0.694, -0.406], ["H", 0.473, 0.167, 0.406], ["H", 0.694, 0.527, 0.406], ["H", 0.8329, 0.306, 0.406], ["H", 0.1157, 0.3447, 3.283], ["H", 0.229, 0.8843, 3.283], ["H", 0.6553, 0.771, 3.283], ["H", 0.4169, 0.0091, 3.406], ["H", 0.5921, 0.583, 3.406], ["H", 0.9909, 0.4079, 3.406], ["C", 0.0357, 0.6606, -1.268], ["C", 0.3394, 0.3752, -1.268], ["C", 0.6248, 0.9643, -1.268], ["C", 0.0, 0.5478, 0.0], ["C", 0.4522, 0.4522, 0.0], ["C", 0.5478, 0.0, 0.0], ["C", 0.3752, 0.3394, 1.268], ["C", 0.6606, 0.0357, 1.268], ["C", 0.9643, 0.6248, 1.268], ["O", 0.438, 0.1046, -3.588], ["O", 0.6666, 0.562, -3.588], ["O", 0.8954, 0.3334, -3.588], ["O", 0.3884, 0.306, -2.09], ["O", 0.694, 0.0824, -2.09], ["O", 0.9176, 0.6116, -2.09], ["O", 0.1756, 0.7869, -1.408], ["O", 0.2131, 0.3887, -1.408], ["O", 0.6113, 0.8244, -1.408], ["O", 0.5307, 0.1364, -0.334], ["O", 0.6057, 0.4693, -0.334], ["O", 0.8636, 0.3943, -0.334], ["O", 0.1364, 0.5307, 0.334], ["O", 0.3943, 0.8636, 0.334], ["O", 0.4693, 0.6057, 0.334], ["O", 0.3887, 0.2131, 1.408], ["O", 0.7869, 0.1756, 1.408], ["O", 0.8244, 0.6113, 1.408], ["O", 0.0824, 0.694, 2.09], ["O", 0.306, 0.3884, 2.09], ["O", 0.6116, 0.9176, 2.09], ["O", 0.1046, 0.438, 3.588], ["O", 0.3334, 0.8954, 3.588], ["O", 0.562, 0.6666, 3.588]], "relaxed_in": "r²SCAN+rVV10"}, "bulk_crystal": {"cell": {"a": 9.672, "c": 20.684}, "sites": [["Nd", "6c", 0, 0, 0.2307], ["H", "18f", 0.0261, 0.8333, 0.6457], ["H", "18f", 0.089, 0.8424, 0.873], ["H", "18f", 0.0706, 0.5682, 0.7875], ["C", "9d", 0.4637, 0, 0], ["C", "18f", 0.0215, 0.3095, 0.3929], ["O", "18f", 0.0112, 0.8289, 0.1477], ["O", "18f", 0.0362, 0.2727, 0.7608], ["O", "18f", 0.0578, 0.4912, 0.2661], ["O", "18f", 0.0561, 0.8566, 0.3191]], "relaxed_in": "r²SCAN+rVV10", "starting_structure": "a measured one from the Crystallography Open Database"}}, "values": {"exfoliation_energy_meV_per_Å2": 43.3, "exfoliation_energy_meV_per_atom": 66, "exfoliation_energy_without_relaxing_the_layer_meV_per_Å2": 84.3, "layer_band_gap_eV": 4.62, "layer_gap_is_direct": null, "layer_least_direct_gap_eV": 4.66, "layer_least_direct_gap_at": "M", "layer_band_gap_hse06_eV": 5.9, "layer_ionisation_energy_eV": 6.47, "layer_electron_affinity_eV": 1.85, "layer_magnetic_order_without_4f_moments": "none", "layer_thickness_between_outermost_nuclei_Å": 7.18, "layer_strain_when_freed_percent": -4.1, "layer_spacing_in_the_crystal_Å": 6.89, "shortest_contact_between_layers_Å": 1.69}, "ground_state": {"method": "r²SCAN+rVV10", "program": "our DFT code", "energy_above_hull_meV_per_atom": 69, "magnetic_order_without_4f_moments": "none"}, "notes_on_the_results": {"notes": ["The layer changes its shape when it's freed, with atoms moving by up to 1.3 Å.", "The layer's gap comes out indirect, with its valence top at Γ and its conduction bottom at K, but by under 0.1 eV, too little for the method to settle.", "In HSE06, by our DFT code, at the same positions and without spin–orbit coupling, the layer's gap is 5.90 eV, direct or nearly so. The crystal's gap in HSE06 is 5.84 eV."]}, "run_times": {"this_property": ["Our DFT code, r²SCAN+rVV10 single point, 9 runs (53 atoms): from 7 s to 19 s (both of those: 36 k-points) on 16 vCPUs (AMD EPYC), summing to 2.1 min.", "Our DFT code, r²SCAN+rVV10 relaxation in a fixed cell, 6 runs (53 atoms): from 27 s (9 k-points, cell with vacuum, 8 steps) to 62 s (9 k-points, cell with vacuum, 13 steps) on 16 vCPUs (AMD EPYC), summing to 4.1 min.", "Our DFT code, r²SCAN+rVV10 single point with band energies, 2 runs (53 atoms, 9 k-points, cell with vacuum): 44 s (bands at 21 k-points) and 1.8 min (bands at 53 k-points) on 16 vCPUs (AMD EPYC).", "Our DFT code, HSE06 single point with band energies (53 atoms, 4 k-points, bands at 2 k-points, cell with vacuum): 5.8 min on 32 vCPUs (AMD EPYC).", "Our DFT code, HSE06 single point with band energies (53 atoms, 16 k-points, bands at 2 k-points): 2.8 min on 16 vCPUs (AMD EPYC).", "Together these used 6.2 vCPU-hours."]}}